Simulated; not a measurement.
{"formula": "Y3CoGa3Ge2", "space_group": "P-62m", "property": "magnetic ground state among collinear orders", "method": {"name": "r²SCAN", "program": "dft", "known_error": "On metals of V to Ni other than oxides and halides in our tests, it told rightly whether a magnet has a net moment or is an antiferromagnet in 82 of 96, made strong magnets' net moments 14% too large on average, and gave moments to 13 of 22 that have no magnetic order. Its competing phases and elements may have used any of our builds. Put on one zero, their energies agreed within 0.13 meV per atom in nine of ten, but about one magnetic run in fifty ended in another state."}, "notes": ["The moments are spins alone, and a site's is that within a sphere whose radius is about 0.4 of its atom's shortest bond.", "r²SCAN puts the magnetic metals Cr, Fe and Co too low in energy beside many of their compounds, so one that has been made can seem unstable, most of all where that element is among its competing phases.", "Plain r²SCAN's moments in the antiferromagnetic metals that we tested were about right where the measured ones are large, but 1 to 2 μB too high where those are about 2 μB or less. Plain r²SCAN also gives moments, small or large, to many metals that have no magnetic order."], "caution": "Some of these results are doubtful; see the notes after them.", "values": {"magnetic_order": "antiferromagnetic", "kind_of_order_is_decided_in_this_method": false, "net_moment_μB_per_formula_unit": 0.0, "site_moments_μB": {"Co": [0.63, -0.63]}, "list_of_orders": [{"order": "parallel spins", "energy_meV_per_magnetic_atom": 0}, {"order": "no moments", "energy_meV_per_magnetic_atom": 3.3}, {"order": "the ground state's order (spins opposed in all of the Co–Co pairs at 4.12 Å and none at 6.95 Å)", "energy_meV_per_magnetic_atom": 3.7}, {"order": "spins opposed in all of the Co–Co pairs at 4.12 Å and 2/3 at 6.95 Å (0.4 μB on Co)", "energy_meV_per_magnetic_atom": 5.3}]}, "structure": {"cell": {"a": 6.935, "c": 4.12}, "sites": [["Y", "3f", 0.3987, 0, 0], ["Co", "1a", 0, 0, 0], ["Ga", "3g", 0.7734, 0, 0.5], ["Ge", "2d", "1/3", "2/3", 0.5]], "relaxed_in": "r²SCAN", "starting_structure": "a calculated one from the Alexandria database"}, "ground_state": {"method": "r²SCAN", "program": "dft", "energy_above_hull_meV_per_atom": 22}, "notes_on_the_results": {"notes": ["By their coarse meshes of k-points, the list's energies can be several meV off.", "The magnetic order is undecided, since the lowest states are too close to rank with confidence. One of them has a net moment of 0.4 μB per formula unit, and the values are for another. Spins are opposed in all of the Co–Co pairs at 4.12 Å. The spins form alternating (001) layers, 4.1 Å apart. DFT often gives a metal weak moments that the real one lacks, so this one's may not be real.", "This is the lowest state found from five collinear starts. The list's distances and energies, per Co, are from rougher runs with fewer k-points, on the structure relaxed from parallel spins. With the two compared states relaxed and with the full k-points, this state lies 2.1 meV per Co below parallel spins."]}}